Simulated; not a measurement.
{"material": "Al0.75Sc0.25N with Hf on 4.17% of the cation sites and C on 4.17% of the anion sites, stress-free", "series": ["Wurtzites with 2 Hf on cation sites and 2 C on anion sites, in a cell of 48 formula units, stress-free: the host changes", "Al0.75Sc0.25N with 2 X on cation sites and 2 C on anion sites, in a cell of 48 formula units, stress-free: the element X changes", "Al0.75Sc0.25N with n Hf on cation sites and n C on anion sites, in a cell of 48 formula units, stress-free: the number n changes"], "method": "Plane-wave PAW DFT in our DFT code, with static nuclei, in a neutral periodic cell of 48 formula units, Al34Sc12Hf2C2N46. Structures were searched with the learned potential PET-MAD, which also proposed the steps, and relaxed on r²SCAN+rVV10's forces at the k-point (¼, ¼, ¼). Values in r²SCAN, PBEsol and LDA are each relaxed again in that functional, on its own lattice, and HSE06's are single points on the r²SCAN+rVV10 structures. Energies, gaps and charges are taken on four k-points that include Γ, after a search for lower electronic states, which also tries spin in the main method, and in the others if the gap is narrow. A gap is between the last filled and the first empty level there, a defect's included. The smooth cutoff is centred at 570 eV, or 510 eV in HSE06. The cell's size and c/a are free, and it keeps its hexagonal or cubic shape. The cations are in one fixed quasi-random arrangement. Coordinations are Hoppe's effective ones, with their weighted bond lengths. PET-MAD tried each compensating vacancy or guest anion on each site in turn, separately in each stress-free phase. The layered structure is the wurtzite's own cell, relaxed with each column's mean buckling held at zero, so it needn't be a minimum. Rock salt and zinc blende have a quasi-random arrangement of their own. Two cells' levels are lined up by the mean electrostatic potential at their N atoms. There is no vibrational, surface or interface energy.", "known_errors": ["The checks against measurements give mean differences, for r²SCAN+rVV10 unless another method is named. Our marks were set beforehand. A value's is in brackets, and changes between compositions or stresses have to be within 50% of their size, with 80% going the right way.", "The lattice constant a, against AlScN and GaScN films: 0.8% off on 13 values (mark 1%); the changes are 31% off; 9 of 9 go the right way. This met our marks.", "The ratio c/a, against AlScN, AlBN, GaScN and ZnMgO films: 0.9% off on 20 values (mark 1.5%); the changes are 33% off; 12 of 12 go the right way. This met our marks.", "The HSE06 gap, against AlScN, AlBN, AlYN and ZnMgO films: 12% off on 13 values (mark 10%); the changes are 39% off; 7 of 8 go the right way. This missed our marks.", "The dopant's share past which rock salt is lower than wurtzite, against where it first appears in films: 33% off on 4 values (mark 25%). This missed our marks. It's 49% against 35 to 40% in AlScN, 37% against 58% in ZnMgO, and 19% against 30% in AlCrN.", "Other dopants weren't checked, nor the effects of vacancies or strain.", "VASP's r²SCAN+rVV10 differs by 1% on 7 energies (of 339 meV per formula unit on average).", "In undoped crystals, on 33 energies (of 350 meV per formula unit on average), the differences from the RPA are 3% for r²SCAN+rVV10, 5% for r²SCAN, 9% for PBEsol, 6% for LDA and 4% for HSE06.", "A doped cell's stress-free phases are searched twice, the second time harder. So a lower form may remain.", "Another quasi-random arrangement of the dopants changed 36 energies between phases by 5% on average, and 27 meV per formula unit at most."], "energy_over_the_wurtzite_phase_meV_per_formula_unit": {"layered hexagonal (held flat)": {"r²SCAN+rVV10": 103.0, "r²SCAN": 113.0, "PBEsol": 67.1, "LDA": 60.3, "HSE06": 100.1, "methods_agree_on_the_sign": "yes"}, "rock salt": {"r²SCAN+rVV10": 156.9, "r²SCAN": 201.6, "PBEsol": 73.4, "LDA": 54.2, "HSE06": 160.9, "methods_agree_on_the_sign": "yes"}, "zinc blende": {"r²SCAN+rVV10": 118.2, "r²SCAN": 116.8, "PBEsol": 110.8, "LDA": 114.8, "HSE06": 123.2, "methods_agree_on_the_sign": "yes"}}, "lowest_of_these": {"r²SCAN+rVV10": "wurtzite", "r²SCAN": "wurtzite", "PBEsol": "wurtzite", "LDA": "wurtzite", "HSE06": "wurtzite"}, "changes": {"from": "AlN with Sc on 25% of the cation sites, stress-free", "the layered hexagonal (held flat) phase's energy over the wurtzite phase's, in meV per formula unit": {"r²SCAN+rVV10": -8.6, "r²SCAN": -9.3, "PBEsol": -7.7, "LDA": -6.1, "HSE06": -9.6, "methods_agree_on_the_sign": "yes"}, "the rock salt phase's energy over the wurtzite phase's, in meV per formula unit": {"r²SCAN+rVV10": -0.8, "r²SCAN": -0.8, "PBEsol": -1.1, "LDA": 0.8, "HSE06": 0.6, "methods_agree_on_the_sign": "too close to tell"}, "the zinc blende phase's energy over the wurtzite phase's, in meV per formula unit": {"r²SCAN+rVV10": 18.4, "r²SCAN": 17.9, "PBEsol": 17.4, "LDA": 18.3, "HSE06": 19.5, "methods_agree_on_the_sign": "yes"}, "the wurtzite phase's gap, in eV": {"r²SCAN+rVV10": -0.85, "r²SCAN": -0.86, "PBEsol": -0.76, "LDA": -0.78, "HSE06": -0.94, "methods_agree_on_the_sign": "yes"}, "the wurtzite phase's last filled and first empty levels, in eV": {"HSE06": [0.75, -0.19]}}, "phases": {"wurtzite": {"search": "PET-MAD relaxed 171 starts, of which 171 kept this phase, and r²SCAN+rVV10 refined 18.", "r²SCAN+rVV10": {"a_A": 3.256, "c_A": 4.98, "c_over_a": 1.529, "mean_u": 0.3958, "least_and_most_buckling_of_a_column_A": [0.3, 0.62], "volume_per_cation_site_A3": 22.85, "by_element": {"Al": {"coordination": 4.0, "bond_A": 1.909, "bader_charge_e": 2.49}, "Sc": {"coordination": 4.0, "bond_A": 2.082, "bader_charge_e": 1.89}, "Hf": {"coordination": 4.0, "bond_A": 2.062, "bader_charge_e": 2.23}, "N": {"coordination": 3.8, "bond_A": 1.94, "bader_charge_e": -2.31}, "C": {"coordination": 3.9, "bond_A": 1.995, "bader_charge_e": -2.75}}}, "r²SCAN": {"a_A": 3.258, "c_A": 4.996}, "PBEsol": {"a_A": 3.263, "c_A": 4.963}, "LDA": {"a_A": 3.239, "c_A": 4.912}, "gap_eV": {"r²SCAN+rVV10": 3.08, "r²SCAN": 3.11, "PBEsol": 2.67, "LDA": 2.62, "HSE06": 3.87}, "lowest_sites_found": [{"what": "C", "bonded_sites": ["Al", "Al", "Al", "Hf"], "nearest_dopant_A": 1.9}, {"what": "C", "bonded_sites": ["Al", "Al", "Al", "Hf"], "nearest_dopant_A": 1.9}]}, "layered hexagonal (held flat)": {"r²SCAN+rVV10": {"a_A": 3.411, "c_A": 4.31, "c_over_a": 1.263, "mean_u": 0.5, "least_and_most_buckling_of_a_column_A": [0.0, 0.0], "volume_per_cation_site_A3": 21.71, "by_element": {"Al": {"coordination": 4.5, "bond_A": 1.972, "bader_charge_e": 2.51}, "Sc": {"coordination": 4.9, "bond_A": 2.111, "bader_charge_e": 1.88}, "Hf": {"coordination": 4.8, "bond_A": 2.097, "bader_charge_e": 2.31}, "N": {"coordination": 4.5, "bond_A": 2.005, "bader_charge_e": -2.32}, "C": {"coordination": 4.9, "bond_A": 2.034, "bader_charge_e": -2.84}}}, "r²SCAN": {"a_A": 3.415, "c_A": 4.318}, "PBEsol": {"a_A": 3.418, "c_A": 4.299}, "LDA": {"a_A": 3.392, "c_A": 4.257}, "gap_eV": {"r²SCAN+rVV10": 1.69, "r²SCAN": 1.71, "PBEsol": 1.27, "LDA": 1.17, "HSE06": 2.53}, "last_filled_and_first_empty_levels'_shifts_from_the_wurtzite_phase_eV": {"HSE06": [1.01, -0.33]}}, "rock salt": {"search": "PET-MAD relaxed 171 starts, of which 171 kept this phase, and r²SCAN+rVV10 refined 15.", "r²SCAN+rVV10": {"a_A": 4.207, "volume_per_cation_site_A3": 18.62, "by_element": {"Al": {"coordination": 5.8, "bond_A": 2.067, "bader_charge_e": 2.52}, "Sc": {"coordination": 5.9, "bond_A": 2.166, "bader_charge_e": 1.88}, "Hf": {"coordination": 5.9, "bond_A": 2.15, "bader_charge_e": 2.34}, "N": {"coordination": 5.8, "bond_A": 2.09, "bader_charge_e": -2.34}, "C": {"coordination": 5.8, "bond_A": 2.111, "bader_charge_e": -2.62}}}, "r²SCAN": {"a_A": 4.213}, "PBEsol": {"a_A": 4.207}, "LDA": {"a_A": 4.172}, "gap_eV": {"r²SCAN+rVV10": 1.67, "r²SCAN": 1.7, "PBEsol": 1.18, "LDA": 1.11, "HSE06": 2.43}, "last_filled_and_first_empty_levels'_shifts_from_the_wurtzite_phase_eV": {"HSE06": [0.62, -0.83]}, "lowest_sites_found": [{"what": "C", "bonded_sites": ["Al", "Al", "Al", "Hf", "Sc", "Sc"], "nearest_dopant_A": 2.1}, {"what": "C", "bonded_sites": ["Al", "Al", "Al", "Hf", "Sc", "Sc"], "nearest_dopant_A": 2.1}]}, "zinc blende": {"search": "PET-MAD relaxed 171 starts, of which 171 kept this phase, and r²SCAN+rVV10 refined 18.", "r²SCAN+rVV10": {"a_A": 4.522, "volume_per_cation_site_A3": 23.12, "by_element": {"Al": {"coordination": 4.0, "bond_A": 1.916, "bader_charge_e": 2.48}, "Sc": {"coordination": 4.0, "bond_A": 2.071, "bader_charge_e": 1.87}, "Hf": {"coordination": 4.0, "bond_A": 2.053, "bader_charge_e": 2.16}, "N": {"coordination": 3.8, "bond_A": 1.946, "bader_charge_e": -2.3}, "C": {"coordination": 4.0, "bond_A": 1.99, "bader_charge_e": -2.67}}}, "r²SCAN": {"a_A": 4.529}, "PBEsol": {"a_A": 4.525}, "LDA": {"a_A": 4.488}, "gap_eV": {"r²SCAN+rVV10": 2.6, "r²SCAN": 2.63, "PBEsol": 2.2, "LDA": 2.2, "HSE06": 3.24}, "last_filled_and_first_empty_levels'_shifts_from_the_wurtzite_phase_eV": {"HSE06": [-0.01, -0.64]}, "lowest_sites_found": [{"what": "C", "bonded_sites": ["Al", "Al", "Al", "Hf"], "nearest_dopant_A": 2.0}, {"what": "C", "bonded_sites": ["Al", "Al", "Al", "Hf"], "nearest_dopant_A": 2.0}]}}, "r²SCAN+rVV10_structure_of_the_wurtzite_phase": {"cell_A": [[9.767, 0.0, 0.0], [0.0, 11.278, 0.0], [0.0, 0.0, 9.959]], "fractional_positions": {"Al": "0.9993 0.0030 0.0029; 0.1612 0.2509 0.0026; 0.0000 0.1614 0.2532; 0.1634 0.4063 0.2511; 0.9944 0.0000 0.5032; 0.1530 0.2511 0.5034; 0.9965 0.1624 0.7541; 0.1616 0.4145 0.7557; 0.0025 0.4974 0.9970; 0.1604 0.9241 0.2584; 0.9963 0.4957 0.5016; 0.1604 0.7558 0.5111; 0.9938 0.6680 0.7446; 0.1613 0.9231 0.7495; 0.3314 0.1742 0.2635; 0.5014 0.4100 0.2598; 0.5099 0.2493 0.5017; 0.3323 0.4957 0.0096; 0.5011 0.7497 0.9981; 0.5064 0.9223 0.2591; 0.5104 0.7531 0.5070; 0.5030 0.9143 0.7480; 0.8360 0.2410 0.0043; 0.6671 0.1602 0.2590; 0.6732 0.9976 0.5060; 0.8336 0.2435 0.4990; 0.6738 0.1580 0.7491; 0.6612 0.5047 0.0029; 0.8358 0.7506 0.9940; 0.8348 0.9238 0.2560; 0.6737 0.5038 0.4993; 0.8322 0.7523 0.5066; 0.6729 0.6753 0.7558; 0.8401 0.9160 0.7501", "Sc": "0.1621 0.7542 0.9792; 0.3316 0.0033 0.0060; 0.5057 0.2542 0.0001; 0.3344 0.9972 0.4853; 0.3289 0.1677 0.7356; 0.5008 0.4193 0.7410; 0.3351 0.6734 0.2451; 0.3246 0.4966 0.4841; 0.3361 0.6666 0.7400; 0.6723 0.9920 0.9942; 0.8320 0.4091 0.2314; 0.6652 0.6740 0.2439", "Hf": "0.0029 0.6713 0.2474; 0.8344 0.4121 0.7495", "N": "0.9999 0.0015 0.1955; 0.1637 0.2445 0.1960; 0.9975 0.1618 0.4437; 0.1452 0.4057 0.4384; 0.9990 0.0025 0.6930; 0.1439 0.2562 0.6933; 0.0000 0.1653 0.9461; 0.1683 0.4159 0.9479; 0.0164 0.4978 0.1875; 0.1672 0.7694 0.1903; 0.1491 0.9143 0.4470; 0.0076 0.5036 0.6975; 0.1538 0.7591 0.7096; 0.9866 0.6577 0.9405; 0.1565 0.9314 0.9379; 0.3334 0.0064 0.2279; 0.5019 0.2457 0.2128; 0.3305 0.1848 0.4588; 0.5160 0.4128 0.4528; 0.3337 0.9866 0.6967; 0.5185 0.2421 0.6932; 0.3237 0.1769 0.9448; 0.4970 0.4302 0.9487; 0.3321 0.4841 0.2097; 0.4987 0.7700 0.1868; 0.3356 0.6849 0.4634; 0.5197 0.9114 0.4473; 0.3166 0.4903 0.6895; 0.5170 0.7551 0.6956; 0.3431 0.6577 0.9583; 0.4959 0.9058 0.9362; 0.6677 0.0006 0.2045; 0.8323 0.2286 0.1965; 0.6690 0.1611 0.4494; 0.8317 0.4106 0.4578; 0.6713 0.9952 0.7001; 0.8343 0.2344 0.6901; 0.6791 0.1649 0.9374; 0.6495 0.4978 0.1945; 0.8371 0.7671 0.1850; 0.6684 0.6678 0.4516; 0.8336 0.9175 0.4479; 0.6738 0.5172 0.6917; 0.8331 0.7543 0.6988; 0.6680 0.6708 0.9509; 0.8518 0.9098 0.9389", "C": "0.9992 0.6648 0.4557; 0.8299 0.4121 0.9624"}}, "run_times": ["one phase's search with PET-MAD, and its r²SCAN+rVV10 relaxations in our DFT code, 6 runs (96 atoms): 506 to 1,492 s each on 8 vCPUs (AMD EPYC, AMD EPYC 9755, Intel Xeon).", "one route's r²SCAN+rVV10 relaxations and elastic bands in our DFT code, with starts and steps from PET-MAD (96 atoms): 857 s on 8 vCPUs (AMD EPYC 9755).", "r²SCAN+rVV10 single points in our DFT code, with a search for lower electronic states and Bader charges (96 atoms): 764 s on 8 vCPUs (AMD EPYC 9755).", "the phases, bands and saddle relaxed again in r²SCAN, in our DFT code, with steps from PET-MAD (96 atoms): 540 s on 8 vCPUs (AMD EPYC 9755).", "r²SCAN single points in our DFT code, with a search for lower electronic states (96 atoms): 309 s on 8 vCPUs (AMD EPYC 9755).", "the phases, bands and saddle relaxed again in PBEsol, in our DFT code, with steps from PET-MAD (96 atoms): 454 s on 8 vCPUs (AMD EPYC 9755).", "PBEsol single points in our DFT code, with a search for lower electronic states (96 atoms): 96 s on 8 vCPUs (AMD EPYC 9755).", "the phases, bands and saddle relaxed again in LDA, in our DFT code, with steps from PET-MAD (96 atoms): 531 s on 8 vCPUs (AMD EPYC 9755).", "LDA single points in our DFT code, with a search for lower electronic states (96 atoms): 65 s on 8 vCPUs (AMD EPYC 9755).", "HSE06 single points in our DFT code, with a search for lower electronic states (96 atoms): 39 s on one H100."]}